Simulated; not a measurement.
{"formula": "Cu2InGaO4", "space_group": "P-3m1", "property": "point defect", "of": {"defect": "Mg on Ga's site"}, "method": {"name": "HSE06 supercell at one k-point, with the atoms held where r²SCAN left them after a search in PBEsol, and corrected for its size", "program": "VASP 6.6.1, with our DFT code for the band gap and the permittivities, and pydefect 0.10.1 for the correction"}, "notes": ["Charges from +1 to −1 were calculated, in a supercell of 96 atoms whose images lie 10.9 Å apart. There, at one mean-value k-point, away from Γ, VASP relaxed eight defect structures with PBEsol, and then, with r²SCAN, the best at each charge that the defect held. A relaxation stops, often at its first step in the second functional, once it is predicted to gain under 4 meV more in the first or 8 meV in the second, and that gain is counted. One that runs out of steps may have up to 50 meV left. The size correction (after Kumagai and Oba) uses a static permittivity of 6.7 to 11.0 by axis.", "Only the nearest neighbours are listed, so longer bonds may be left out.", "The remaining notes are on the crystal's structure and ground state.", "r²SCAN binds monovalent Cu in oxides too weakly against divalent Cu and the metal, by about 0.1 eV for each Cu atom in our test against measurement. So it makes Cu₂O unstable against CuO and Cu, though the real one is stable.", "r²SCAN puts Cu's and Ag's filled d levels too high, so such a compound's gap is typically 0.8 to 1.5 eV too narrow, and can close."], "caution": "Some of these results are doubtful; see the notes after them.", "values": {"host_band_gap_eV": 1.86, "stable_charges": [0, -1], "transition_levels": [{"charges": "0/-1", "above_valence_band_eV": null, "below_conduction_band_eV": null}]}, "structure": {"cell": {"a": 3.132, "c": 11.548}, "sites": [["Cu", "2d", "1/3", "2/3", 0.2584], ["In", "1a", 0, 0, 0], ["Ga", "1b", 0, 0, 0.5], ["O", "2d", "1/3", "2/3", 0.0992], ["O", "2d", "1/3", "2/3", 0.4177]], "relaxed_in": "r²SCAN", "starting_structure": "a calculated one from the Open Quantum Materials Database"}, "ground_state": {"method": "r²SCAN", "program": "our DFT code", "energy_above_hull_meV_per_atom": 66, "magnetic_order": "none"}, "notes_on_the_results": {"notes": ["VASP then ran HSE06 on two of the defect's structures and on the perfect cell, with the atoms held. Those are the states that were stable in r²SCAN or might become so, and the hybrid hasn't tested any other charge. The valence-band top is the perfect cell's highest level, moved by r²SCAN's step from its k-point to the true top, and the gap of 1.9 eV is HSE06's by our DFT code.", "A carrier is widely spread in the hybrid. In so small a cell its exchange with itself and the size correction then make its level too deep, so that isn't settled. In our tests such acceptors came out 0.15 to 0.35 eV deeper than measured.", "As the Fermi level rises through the gap, the defect's charge goes from 0 to −1. (0/−1) isn't settled, and came out 0.37 eV above the valence-band top and 1.49 eV below the conduction-band bottom. No positive state was found to be stable in the gap.", "Counting from the valence-band top, the study from r²SCAN's energies, in the same gap, has (0/−1) not settled.", "At a charge of −1, it has 6 O at 2.12 Å, where Ga had 6 O at 2.04 Å. At a charge of 0, with one unpaired electron and 60% of the atoms' spin on seven Cu, it has 6 O at 2.13 Å, where Ga had 6 O at 2.04 Å.", "At a charge of 0 a carrier has a wide orbital, which in so small a cell gains up to 0.11 eV too much by exchange with itself, so it may be bound that much less. At a charge of 0 the structure wasn't relaxed in the hybrid, and may spread the hole too far in so polar a crystal, so its level may be deeper."], "on_the_method": {"known_error": "Only two deep acceptors' levels were checked, which were 0.06 and 0.13 eV deeper than measured."}}, "run_times": {"this_property": ["Our DFT code, r²SCAN single point (8 atoms, 144 k-points): 7 s on 4 vCPUs (Intel Xeon Platinum 8488C).", "Our DFT code, HSE06 single point with band energies (8 atoms, 225 k-points, bands at 3 k-points): 48 s on 16 vCPUs (AMD EPYC).", "Our DFT code, r²SCAN single point with band energies (8 atoms, 225 k-points, bands at 4 k-points): 7 s on 4 vCPUs (AMD EPYC).", "Our DFT code, r²SCAN DFPT Γ-point phonons, permittivity and Born charges with their ground state (8 atoms, 225 k-points, further k-points of its own for the field's response): 33 s on 16 vCPUs (AMD EPYC).", "pydefect, finite-size charge corrections, 11 runs: 2 to 3 s each on 4 vCPUs, summing to 28 s.", "Its runs, timed or not, include those on the perfect crystal, and the semilocal search for the defect's structures."]}}